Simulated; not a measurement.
{"property": "binding energies and charge levels of a defect pair", "host": "β-Ga₂O₃", "formula": "Ga2O3", "space_group": "C2/m", "defect": "Ti on a site of Ga next to a vacancy of O", "symbol": "Ti_Ga–v_O", "method": "The defects' values and the gaps are calculated by DFT, and not measured. The main ones are the hybrid HSE06's, with PBE0's and r²SCAN's beside them where those were obtained. The program is the DFT code, a plane-wave PAW code, at 420 eV, with one mean-value k-point in each supercell. In every functional the cell is held at r²SCAN's lattice, and the host's sites and the distances between them are r²SCAN's. At each charge r²SCAN relaxed many starts in the small cell (sites, bonds made or broken, spins and random moves), and the best of those in the main cell. HSE06 then relaxed the best few at the charges that might be stable, with further starts where a carrier might settle on one atom. PBE0, whose gap is wider, relaxed HSE06's lowest states again. Charged cells have Kumagai and Oba's correction (Phys. Rev. B 89, 195205), by our own code, with the static permittivity. Band edges are the perfect crystal's in the same functional, a hybrid's from a coarse mesh plus r²SCAN's change to a fine one, and they aren't shifted to the measured gap. As a check of the size, r²SCAN's lowest structures were relaxed again in the large cell. There is no spin–orbit coupling, dispersion term or vibrational energy. Each run's spin is collinear and fixed. Open shells with no net spin were tried only on dangling bonds in a covalent crystal, or where some moments had turned over by themselves. Holes on separate anions were mostly tried only with parallel spins, so their net spin is undecided.", "known_error": "Against 60 measured levels of pairs, most of them in Si and none a deep one in an oxide, this method's HSE06 missed by 0.09 eV on average and by at most 0.42, so close levels or spins may be in the wrong order, and 14 of the 60 came out metastable or at or beyond a band's edge. Against 18 measured binding energies HSE06 missed by 0.21 eV on average and by at most 0.74, nearly always binding too strongly. Other functionals' values weren't checked against measurements. Levels in wide-gap oxides and nitrides are probably less sure, since they move with the share of exact exchange. The large cell moved about 95% of r²SCAN's levels and bindings by 0.09 eV or less, though it tends to move a layered host's further. Searching 61 defects again, with three times the random moves, found a lower state in HSE06 for 5 of them, by 0.2 to 0.5 eV, and at 7 of 183 stable charges.", "definitions": "The two parts are nearest neighbours of their kinds of site, and an interstitial lies beside its partner or on an atom beside it. A binding energy is the separate parts' energy less the pair's, so it's positive where they attract. At a fixed charge the parts share it in the cheapest way that their counted states allow, which may leave a hole (h⁺) or an electron (e⁻) to the crystal. At a given Fermi level each has its own stable charge, and electrons come and go at that level. A neutral defect is the lowest of its neutral state and its charged ones with their carriers given to the crystal, at the band's edge or self-trapped. Each charge has the lowest sites, shape and spin that were found for it, so a level may join states on unlike sites. Levels are thermodynamic. Stable charges, structures and unlabelled values are HSE06's. A level at or just beyond an edge is of a localised state, and may lie inside the real gap, above all where HSE06's is too narrow. Another functional's values are for the same charges, from its own valence band, and may lie outside its own gap. They're left out where no such state was obtained in it, or its lowest isn't counted. A state isn't counted if a carrier has over 30% of its weight spread on the far half of the atoms, so shallow, hydrogen-like levels are missing, and such a donor or acceptor shows as charged across the gap. Nor is one in which the host breaks down at an extreme charge, by joining its anions with more holes than the parts bring or by further atoms leaving their sites, though most that have a milder charge's shape do count, as do most pairs with v_O at +2. Such states weren't searched in full. A state's energy is its cell's less the perfect cell's, with its electrons exchanged at the valence band's top and no reservoir for its atoms. Its nearest atoms are in Å from its middle. An atom's moment is the spin in its share of the cell, which can be a neighbour's dangling bond's. A small v is a vacancy.", "band_gap_eV": {"HSE06": 4.18, "PBE0": 4.9, "r2SCAN": 3.03}, "binding_energies": {"at_fixed_charge": [{"reaction": "Ti_Ga(+1) + v_O(+2) → Ti_Ga–v_O(+3)", "binding_eV": {"HSE06": -0.73, "PBE0": -0.74, "r2SCAN": -0.68, "r2SCAN_in_the_large_cell": -0.7}}, {"reaction": "Ti_Ga(+1) + v_O(0) → Ti_Ga–v_O(+1)", "binding_eV": {"HSE06": -0.38, "PBE0": -0.38, "r2SCAN": -0.38, "r2SCAN_in_the_large_cell": -0.39}}, {"reaction": "Ti_Ga(0) + v_O(0) → Ti_Ga–v_O(0)", "binding_eV": {"HSE06": -0.18, "PBE0": -0.18, "r2SCAN": -0.15, "r2SCAN_in_the_large_cell": -0.16}}], "by_fermi_level_in_HSE06": [{"fermi_level": "the host's own trapped hole's", "reaction": "Ti_Ga(+1) + v_O(+2) → Ti_Ga–v_O(+3)", "binding_eV": {"HSE06": -0.73}}, {"fermi_level": "mid-gap", "reaction": "Ti_Ga(+1) + v_O(+2) → Ti_Ga–v_O(+3)", "binding_eV": {"HSE06": -0.73}}, {"fermi_level": "the conduction band's bottom", "reaction": "Ti_Ga(0) + v_O(0) → Ti_Ga–v_O(0)", "binding_eV": {"HSE06": -0.18}}], "between_neutral_defects_in_HSE06": {"binding_eV": {"HSE06": -0.18}, "with_their_carriers_in_the_crystal": []}}, "stable_charges_in_HSE06": [3, 1, 0], "charge_transition_levels": [{"transition": "(+3/+1)", "above_valence_band_eV": {"HSE06": 2.58, "PBE0": 2.96, "r2SCAN": 1.65, "r2SCAN_in_the_large_cell": 1.64}, "below_conduction_band_in_HSE06_eV": 1.61}, {"transition": "(+1/0)", "above_valence_band_eV": {"HSE06": 3.32, "PBE0": 3.7, "r2SCAN": 2.77, "r2SCAN_in_the_large_cell": 2.76}, "below_conduction_band_in_HSE06_eV": 0.86}], "levels_of_metastable_charges_between": [{"transition": "(+3/+2)", "above_valence_band_eV": {"HSE06": 2.87, "r2SCAN": 2.35}, "below_conduction_band_in_HSE06_eV": 1.31}, {"transition": "(+2/+1)", "above_valence_band_eV": {"HSE06": 2.28, "r2SCAN": 0.94}, "below_conduction_band_in_HSE06_eV": 1.9}], "parts_alone": {"Ti_Ga": {"stable_charges_in_HSE06": [1, 0], "charge_transition_levels": [{"transition": "(+1/0)", "above_valence_band_eV": {"HSE06": 3.52, "PBE0": 3.9, "r2SCAN": 2.99, "r2SCAN_in_the_large_cell": 2.99}, "below_conduction_band_in_HSE06_eV": 0.66}]}, "v_O": {"stable_charges_in_HSE06": [2, 0], "charge_transition_levels": [{"transition": "(+2/0)", "above_valence_band_eV": {"HSE06": 2.75, "PBE0": 3.14, "r2SCAN": 1.8, "r2SCAN_in_the_large_cell": 1.79}, "below_conduction_band_in_HSE06_eV": 1.43}], "levels_of_metastable_charges_between": [{"transition": "(+2/+1)", "above_valence_band_eV": {"HSE06": 3.31, "PBE0": 3.69, "r2SCAN": 2.27, "r2SCAN_in_the_large_cell": 2.26}, "below_conduction_band_in_HSE06_eV": 0.88}, {"transition": "(+1/0)", "above_valence_band_eV": {"HSE06": 2.2, "PBE0": 2.58, "r2SCAN": 1.32, "r2SCAN_in_the_large_cell": 1.31}, "below_conduction_band_in_HSE06_eV": 1.98}]}}, "states": [{"method": "HSE06", "charge": 3, "stable_for_fermi_levels_eV": [0.0, 2.58], "net_spin_μB": 0, "structure": "One Ti lies between the sites, with 6 O at 1.78 to 2.33 Å. A 4-fold site of Ga is empty, 1.24 Å from the Ti. A 4-fold site of O is empty, 3.10 Å from the Ti. The two empty sites are 1.87 Å apart.", "energy_eV": {"HSE06": 1842.178}, "of_which_Kumagai_Oba_correction_eV": 1.163, "nearest_atoms": ["Ti -1.10 0.00 0.93", "O 0.32 0.01 2.00", "O -1.09 -1.46 -0.13", "O -1.09 1.47 -0.12", "O -3.16 0.00 0.75", "Ga 3.32 0.01 -0.37", "Ga 1.42 -1.67 -2.67", "Ga 1.40 1.68 -2.67", "O -1.90 -1.39 2.61", "O -1.90 1.40 2.61", "O 1.63 0.00 -3.59", "O 3.19 1.43 -1.82", "O 3.21 -1.43 -1.84", "Ga -3.14 0.01 2.63"], "next_state_found": {"method": "HSE06", "higher_by_eV": {"HSE06": 0.1}, "net_spin_μB": 0, "structure": "One Ti lies between the sites, with 6 O at 1.80 to 2.26 Å. A 4-fold site of Ga is empty, 1.26 Å from the Ti. A 3-fold site of O is empty, 3.08 Å from the Ti. The two empty sites are 1.83 Å apart."}}, {"method": "HSE06", "charge": 2, "stable_for_fermi_levels_eV": null, "net_spin_μB": 1, "structure": "One Ga lies between the sites, with 4 O at 1.79 to 2.04 Å. One Ti lies on a 6-fold site of Ga, with 6 O at 1.99 to 2.15 Å. A 4-fold site of Ga is empty, 1.02 Å from the Ga and 3.39 Å from the Ti. A 4-fold site of O is empty, 2.87 Å from the Ga and 4.59 Å from the Ti. The two empty sites are 1.87 Å apart. Those two atoms are 2.89 Å apart. Its largest moments, in μB, are 0.89 on Ti.", "energy_eV": {"HSE06": 1845.048}, "of_which_Kumagai_Oba_correction_eV": 0.494}, {"method": "HSE06", "charge": 1, "stable_for_fermi_levels_eV": [2.58, 3.32], "net_spin_μB": 0, "structure": "One Ti lies on a 6-fold site of Ga, with 5 O at 1.84 to 2.06 Å. A 3-fold site of O is empty, 2.13 Å from the Ti. Of the host's other atoms, these have drawn together: Ga–Ga from 3.04 to 2.55 Å.", "energy_eV": {"HSE06": 1847.331}, "of_which_Kumagai_Oba_correction_eV": 0.137, "nearest_atoms": ["Ti 1.05 0.00 0.16", "Ga -1.97 -1.27 -0.43", "Ga -1.97 1.28 -0.43", "O 2.80 0.00 0.76", "O 1.11 1.43 -1.00", "O 1.11 -1.43 -1.00", "O 0.70 1.46 1.57", "O 0.70 -1.46 1.57"], "next_state_found": {"method": "HSE06", "higher_by_eV": {"HSE06": 0.6}, "net_spin_μB": 0, "structure": "One Ti lies on a 6-fold site of Ga, with 5 O at 1.86 to 2.05 Å. A 3-fold site of O is empty, 2.05 Å from the Ti."}}, {"method": "HSE06", "charge": 0, "stable_for_fermi_levels_eV": [3.32, 4.18], "net_spin_μB": 1, "structure": "One Ti lies on a 6-fold site of Ga, with 5 O at 1.91 to 2.12 Å. A 3-fold site of O is empty, 1.99 Å from the Ti. Its largest moments, in μB, are 0.91 on Ti.", "energy_eV": {"HSE06": 1850.652}, "of_which_Kumagai_Oba_correction_eV": 0, "nearest_atoms": ["Ti 0.98 0.01 0.17", "Ga -1.90 1.27 -0.43", "Ga -1.90 -1.29 -0.44", "O 1.20 1.50 -1.01", "O 1.27 -1.57 -1.03", "O 2.87 0.01 0.85", "O 0.76 -1.51 1.57", "O 0.79 1.54 1.61"], "next_state_found": {"method": "HSE06", "higher_by_eV": {"HSE06": 0.38}, "net_spin_μB": 1, "structure": "One Ti lies on a 6-fold site of Ga, with 5 O at 1.94 to 2.14 Å. A 3-fold site of O is empty, 1.93 Å from the Ti. Its largest moments, in μB, are 0.90 on Ti."}}, {"method": "HSE06", "charge": -1, "stable_for_fermi_levels_eV": null, "net_spin_μB": 2, "structure": "One Ti lies on a 6-fold site of Ga, with 5 O at 2.07 to 2.21 Å. A 3-fold site of O is empty, 1.72 Å from the Ti. Its largest moments, in μB, are 1.48 on Ti, 0.11 on Ga and 0.11 on Ga.", "energy_eV": {"HSE06": 1855.351}, "of_which_Kumagai_Oba_correction_eV": 0.158}], "search": {"charges_tried": [-1, 0, 1, 2, 3, 4], "r2SCAN_relaxations_in_the_small_cell": 325, "r2SCAN_relaxations_in_the_main_cell": 37, "HSE06_relaxations": 16}, "host_crystal": {"lattice": "relaxed in r²SCAN", "primitive_cell_Å": ["0.0000 3.0389 0.0000", "-1.3883 0.0000 5.6397", "6.1273 -1.5195 0.0024"], "atoms_Å": ["Ga 0.7000 0.0000 1.6630", "Ga 4.0390 1.5195 3.9792", "Ga 3.9246 0.0000 1.0480", "Ga 0.8144 1.5195 4.5941", "O 1.1667 0.0000 3.4363", "O 3.5723 1.5195 2.2059", "O 2.0360 0.0000 0.3591", "O 2.7030 1.5195 5.2830", "O 5.0319 0.0000 4.2674", "O -0.2929 1.5195 1.3748"], "static_permittivity_in_r2SCAN_xx_yy_zz": [10.2, 10.4, 12.2], "supercells": {"small": {"atoms": 80, "nearest_image_Å": 9.5}, "main": {"atoms": 170, "nearest_image_Å": 12.6, "matrix": [[-2, -2, -1], [-4, 1, 0], [1, -1, -2]], "k_point": [0.23, -0.188, -0.083]}, "large": {"atoms": 340, "nearest_image_Å": 16.3}}}, "notes_on_the_results": {"notes_with_values_in_HSE06_unless_they_name_another_method": ["In HSE06 the host traps a hole by itself, 0.24 eV from the band's edge, so a further one that a defect holds no more than 0.05 eV deeper isn't counted."]}, "run_times": ["search of many r²SCAN relaxations, four at a time, in the small cell, 11 runs (79 to 80 atoms): 809 to 1,729 s each on 16 vCPUs (AMD EPYC).", "r²SCAN relaxation, in the main cell, 38 runs: 52 to 866 s each on 8 vCPUs (AMD EPYC, Intel Xeon).", "HSE06 band edges, in the primitive cell (10 atoms): 16 s on 32 vCPUs (AMD EPYC).", "r²SCAN band edges, in the primitive cell, 2 runs (10 atoms): 4 to 44 s each on 32 vCPUs (AMD EPYC).", "HSE06 relaxation, in the main cell, 17 runs: 7 to 22 s each on one H100.", "r²SCAN relaxation, in the large cell: 58 s on 32 vCPUs (AMD EPYC).", "r²SCAN relaxation, in the large cell, 3 runs: 6 to 12 s each on one H100.", "PBE0 relaxation, in the main cell, 4 runs: 6 to 13 s each on one H100.", "PBE0 band edges, in the primitive cell (10 atoms): 13 s on 32 vCPUs (AMD EPYC)."]}